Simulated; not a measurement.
{"formula": "Al4SiO8", "space_group": "C2/m", "property": "self-trapping of a carrier as a small polaron", "of": {"carrier": "electron"}, "method": {"name": "r²SCAN supercell at one k-point, searched from several distortions in PBEsol, with the carrier's self-interaction avoided by taking its energy from an orbital of the distorted, neutral cell and its forces from a run with a twentieth of it, and corrected for the cell's size", "program": "VASP 6.6.1, with our DFT code for the permittivities, and pydefect 0.10.1 for the correction", "known_error": "In 34 cases in oxides and halides, of which only three were free holes, it agreed with measurement on whether a carrier traps itself."}, "notes": ["The remaining notes are on the crystal's structure and ground state.", "The gap in r²SCAN is typically 20 to 30% too narrow, by our tests."], "caution": "Some of these results are doubtful; see the notes after them.", "values": {"trapping_energy_eV": null}, "structure": {"cell": {"a": 11.779, "b": 2.854, "c": 9.036, "beta": 125.56}, "sites": [["Al", "4i", 0.2415, 0, 0.6399], ["Al", "4i", 0.4611, 0, 0.2804], ["Si", "2a", 0, 0, 0], ["O", "4i", 0.1116, 0, 0.6974], ["O", "4i", 0.1577, 0, 0.2116], ["O", "4i", 0.3558, 0, 0.5391], ["O", "4i", 0.4427, 0, 0.0728]], "relaxed_in": "r²SCAN", "starting_structure": "a calculated one from the Open Quantum Materials Database"}, "ground_state": {"method": "r²SCAN", "program": "our DFT code", "energy_above_hull_meV_per_atom": 61, "magnetic_order": "none"}, "notes_on_the_results": {"notes": ["The supercell has 104 atoms, and its images lie 10.7 Å apart. In that cell, at one mean-value k-point, away from Γ, VASP relaxed three starting distortions with PBEsol, and then with r²SCAN the lowest that stayed localised. In r²SCAN, at that k-point, the undistorted cell's lowest empty orbital is 66% on O, 22% on Al and 12% on Si, counting only what lies within spheres about the atoms, which would miss much of it if it is s-like. The electron's level is the energy of the lowest empty orbital of the distorted, neutral cell.", "The numbers below aren't settled, and the electron may not be trapped at all, since it is spread over many atoms, and bound only by the correction for the cell's size.", "The electron traps itself, and gains 0.17 eV over a free one at the conduction-band bottom. Its level lies 2.66 eV below that edge, and the distortion costs 2.49 eV of that.", "20% of its orbital is on one O, with 31% in all on two Al and 18% in all on two more O nearby. The first O's 3 bonds to Al, of 1.74 to 1.88 Å, change by between −0.12 and +0.04 Å. The O moves 0.24 Å relative to those neighbours.", "These energies already include pydefect's correction for the cell's small size, mostly for the ions' polarisation beyond it. It lowers the electron's energy by 0.48 eV and deepens its level by 0.92 eV, but those parts depend on the supercell, and only the totals belong to the crystal. The correction uses a high-frequency permittivity of 2.8 to 3.0 by axis, and a static permittivity of 7.1 to 10.0 by axis.", "Hopping barrier: not settled, since at a hop's midpoint the carrier spreads too far for this cell to show whether it is still bound."]}, "run_times": {"this_property": ["Our DFT code, r²SCAN single point (13 atoms, 80 k-points): 5 s on 4 vCPUs (Intel Xeon 6975P-C).", "Our DFT code, r²SCAN DFPT Γ-point phonons, permittivity and Born charges with their ground state (13 atoms, 80 k-points, further k-points of its own for the field's response): 16 s on 16 vCPUs (AMD EPYC).", "pydefect, finite-size charge corrections, 2 runs: 3 to 4 s each on 4 vCPUs (AMD EPYC)."]}}